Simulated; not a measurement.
{"formula": "V12MoSn3", "space_group": "Pmmm", "property": "a calculation that gave no result", "of": {"calculation": "small strains"}, "method": {"name": "small strains, for the crystal as relaxed in r²SCAN", "program": "The DFT code for the ground state"}, "caution": "The crystal's structure or ground state is in some doubt; see the notes after the results.", "structure": {"cell": {"a": 4.911, "b": 4.929, "c": 9.801}, "sites": [["V", "2i", 0.26, 0, 0], ["V", "2j", 0.2507, 0, 0.5], ["V", "2r", 0, 0.5, 0.1176], ["V", "2r", 0, 0.5, 0.3717], ["V", "4v", 0.5, 0.2592, 0.2408], ["Mo", "1f", 0.5, 0.5, 0], ["Sn", "1h", 0.5, 0.5, 0.5], ["Sn", "2q", 0, 0, 0.2489]], "relaxed_in": "r²SCAN", "starting_structure": "a calculated one from the Alexandria database"}, "ground_state": {"method": "r²SCAN", "program": "dft", "energy_above_hull_meV_per_atom": 44, "magnetic_order": "antiferromagnetic"}, "notes_on_the_results": {"notes": ["A strained cell's electrons did not reach self-consistency.", "The remaining notes are on the crystal's structure and ground state.", "DFT often gives a metal weak moments that the real one lacks, so this one's may not be real.", "In its magnetic order, a distortion strains the crystal by up to 0.3% and shifts atoms by up to 0.02 Å, which is averaged out in the structure that is given."]}, "run_times": {"this_calculation": ["r²SCAN relaxation in a fixed cell for the elastic constants (16 atoms, 500 k-points, spin-polarised, 9 steps): 22 min on 16 vCPUs (AMD EPYC).", "r²SCAN relaxation in a fixed cell for the elastic constants, 9 runs (16 atoms, 500 k-points, spin-polarised): from 1.7 min (6 steps) to 9.1 min (12 steps) on 16 vCPUs, summing to 31 min.", "r²SCAN relaxation in a fixed cell for the elastic constants, with its SCF unconverged, 4 runs (16 atoms, 500 k-points, spin-polarised): from 26 min to 2.2 h (3 steps) on 16 vCPUs, summing to 4.8 h.", "Together these used 90 vCPU-hours."]}}